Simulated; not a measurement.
{"formula": "CaPb2As2", "space_group": "R-3m", "property": "optical response and colour of a metal", "method": {"name": "r²SCAN+rVV10", "program": "dft", "known_error": "In our tests on 21 metals, its reflectance near 633 nm missed the measured one by 4 percentage points in the median, but by 19 to 28 in copper, TiN and AuAl₂, and in an earlier test by 38 in VN."}, "notes": ["The spectrum is that of independent particles, without local fields or spin–orbit coupling. The free electrons' damping isn't calculated, but taken as 0.1 eV. The transitions between bands are smeared by 0.1 eV, and their lifetimes, which would smooth peaks and dips, are left out.", "A reflectance is a flat surface's at normal incidence, and the colour is that of its mirror reflection in daylight. They and ε are means over polarisations. The film is free-standing and has that mean ε, and the sunlight is AM1.5G. The sphere is far smaller than the wavelength, and a value for a range is a mean over photon energy.", "Local fields would change ε most for light polarised perpendicular to its layers.", "The remaining notes are on the crystal's structure and ground state.", "The ground state's two gaps alone don't show whether spin–orbit coupling has inverted the bands."], "caution": "Some of these results are doubtful; see the notes after them.", "values": {"unscreened_plasma_energy_of_free_electrons_eV": null, "polarisation_of_plasmon_and_onset": "none, as they are those of the mean ε", "lowest_plasmon_eV": null, "interband_onset_eV": null, "reflectance_percent": {"450 nm": 49, "550 nm": 45, "633 nm": 42, "650 nm": 42}, "permittivity_at_633_nm": {"ε1": 19, "ε2": 8.4}, "interband_ε2": {"0.5 eV": 1.9, "0.75 eV": 2.2, "1 eV": 2.5, "1.25 eV": 3.5, "1.5 eV": 6.6, "2 eV": 8.6, "3 eV": 26, "5 eV": 6.3}, "colour_CIELAB": {"L*": 72, "a*": 0, "b*": -5, "C*": 5}, "sunlight_absorbed_by_an_opaque_piece_percent": 57, "daylight_through_a_10_nm_film_percent": 27, "width_of_hyperbolic_range_eV": 0.0, "absorption_of_a_small_sphere_in_water_um2_per_um3": {"400 to 700 nm": 5.1, "700 to 1350 nm": 1.4}, "mean_interband_ε2_from_800_to_2500_nm": 3.3}, "structure": {"cell": {"a": 4.215, "c": 27.706}, "sites": [["Ca", "3a", 0, 0, 0], ["Pb", "6c", 0, 0, 0.2164], ["As", "6c", 0, 0, 0.3971]], "relaxed_in": "r²SCAN+rVV10", "starting_structure": "a calculated one from the Alexandria database"}, "ground_state": {"method": "r²SCAN+rVV10", "program": "dft", "energy_above_hull_meV_per_atom": 0, "magnetic_order": "none"}, "notes_on_the_results": {"notes": ["In this method it is a semimetal, whose few free carriers depend on how the Fermi level is smeared. Their plasma energy comes out about 0.5 eV, which is too rough to count as a value, and the plasmon gets none either.", "Up to 8 eV, the mean ε₂ of the transitions between bands has a local peak of 29 at 3.5 eV. It is already over 1 at 0.3 eV, the lowest energy that is looked at, so no onset is given.", "At 633 nm, depending on the polarisation, it reflects 44% across c and 38% along c, a contrast of 6 points.", "The absorption of a small sphere of it in water has no strong, clear peak between 0.5 and 5 eV, but rises to 48 μm² per μm³ by 5 eV. The sphere's plasmon needs ε₁ near −3.5 and a small ε₂.", "From 3.52 eV to 3.70 eV, ε₁ is negative for one polarisation and positive for another. But to count as hyperbolic it has to be larger in size than ε₂ in both, and no such range is 0.05 eV wide. Within that stretch it comes nearest at 3.60 eV, where ε is −4.2 + 28i across c and 3.7 + 27i along c.", "The remaining notes are on the crystal's structure and ground state.", "The ground state's bands, in r²SCAN+rVV10, touch or overlap only slightly, and that functional can close a real gap."]}, "run_times": {"this_property": ["r²SCAN+rVV10 single point with independent-particle optics (5 atoms, 400 k-points, 79 bands, k·p interpolation between the k-points): 74 s on 4 vCPUs (Intel Xeon)."]}}